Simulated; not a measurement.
{"formula": "Sc4PtAgAu2", "space_group": "R-3m", "property": "plasma frequency and Fermi velocity", "method": {"name": "r²SCAN", "program": "The DFT code and BoltzTraP2 26.3.1", "known_error": "In our tests on 28 metals, its plasma frequencies missed the measured ones by 13% in the median and were mostly too high, most of all in the magnets Fe and FeSn, at 1.7 and 2.6 times the measured."}, "notes": ["BoltzTraP2 interpolated the bands from 2480 irreducible k-points. The sums over the Fermi surface are at 300 K, without spin–orbit coupling. The plasma frequency is Drude's, unscreened. All electrons are taken to have one mean free path λ, which isn't calculated. Correlations that make electrons heavier are left out."], "structure": {"cell": {"a": 4.756, "c": 23.357}, "sites": [["Sc", "6c", 0, 0, 0.1198], ["Sc", "6c", 0, 0, 0.3705], ["Pt", "3a", 0, 0, 0], ["Ag", "3b", 0, 0, 0.5], ["Au", "6c", 0, 0, 0.2422]], "relaxed_in": "r²SCAN", "starting_structure": "a calculated one from the Alexandria database"}, "values": {"plasma_frequency_eV": 4.89, "rms_fermi_velocity_1e5_m_per_s": 5.29, "resistivity_times_mean_free_path_1e-16_ohm_m2": 11.4, "lowest_plasma_frequency_eV": 4.38, "highest_plasma_frequency_eV": 5.13, "resistivity_times_mean_free_path_along_best_axis_1e-16_ohm_m2": 10.4, "resistivity_times_mean_free_path_along_worst_axis_1e-16_ohm_m2": 13.9}, "ground_state": {"method": "r²SCAN", "program": "dft", "energy_above_hull_meV_per_atom": 5, "magnetic_order": "none"}, "notes_on_the_results": {"notes": ["The plasma frequency is 5.13 eV in the ab plane and 4.38 along c, with a root mean square of 4.89. On their own k-mesh, these sums have 0.62 states per eV and atom at the Fermi level.", "The resistivity times λ is 10.4 × 10⁻¹⁶ Ω m² in the ab plane and 13.9 along c, with a harmonic mean of 11.4."]}, "run_times": {"this_property": ["r²SCAN single point with band energies, 2 runs (8 atoms, 256 k-points): 14 s (bands at 58 k-points) and 20 s (bands at 144 k-points) on 4 vCPUs (AMD EPYC).", "r²SCAN single point with band energies, 8 runs (8 atoms, 256 k-points): from 11 s (bands at 396 k-points) to 25 s (bands at 1,030 k-points) on 16 vCPUs (AMD EPYC), summing to 2.2 min.", "BoltzTraP2, band interpolation and Boltzmann transport, 5 runs (8 atoms, 6 bands): from 5 s (58 irreducible k-points) to 39 s (2,480 irreducible k-points) on 4 vCPUs (AMD EPYC), summing to 66 s.", "Together these used 42 vCPU-minutes."]}}